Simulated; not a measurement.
{"formula": "NaTcO4", "space_group": "I4_1/a", "property": "large polarons", "method": {"name": "r²SCAN, by Fröhlich's model and Feynman's solution of it, from the band masses, the Born charges and the vibrations at Γ", "program": "dft", "known_error": "In our tests on six simple semiconductors and halides, the electrons' coupling lay within 20% of the value that follows from measurements in five (listed by Devreese, arXiv:cond-mat/0004497) and was half of it in CuCl (whose measured phonon we took from memory), and holes, edges of d or f bands and compounds of Pb, Bi or Po weren't tested."}, "notes": ["Masses are in electron masses, at the polar phonons' energy from each band edge, and α is the Fröhlich coupling. The model leaves out short-range forces, which can trap a carrier whatever its α.", "The remaining notes are on the crystal's structure and ground state.", "The gap in r²SCAN is typically 20 to 30% too narrow, by our tests."], "caution": "Some of these results are doubtful; see the notes after them.", "structure": {"origin_choice": 2, "cell": {"a": 5.305, "c": 11.659}, "sites": [["Na", "4a", 0, 0.25, 0.125], ["Tc", "4b", 0, 0.25, 0.625], ["O", "16f", 0.133, 0.0177, 0.7078]], "relaxed_in": "r²SCAN", "starting_structure": "a calculated one from the Open Quantum Materials Database"}, "values": {"electron_frohlich_coupling": 6.47, "electron_polaron_binding_meV": null, "electron_polaron_mass_m_e": null, "hole_frohlich_coupling": 7.61, "hole_polaron_binding_meV": null, "hole_polaron_mass_m_e": null, "mean_longitudinal_polar_phonon_meV": 38}, "ground_state": {"method": "r²SCAN", "program": "dft", "energy_above_hull_meV_per_atom": 0, "magnetic_order": "none"}, "notes_on_the_results": {"notes": ["ε∞ is 3.06 and ε₀ is 7.45, and 1/ε∞ − 1/ε₀, as a mean over directions, is 0.193. The longitudinal polar modes that screen most lie between 22 and 120 meV. One mean stands for them only roughly.", "Electrons, at Γ: the conductivity mass is 2.7, and α uses ⟨√m⟩² = 2.8. Summed over the polar modes, α is 6.47, and with a mean phonon of 38 meV the length √(ħ/2mω) is 5.9 Å. The polaron is bound by 279 meV, and its mass is 39. The polaron's binding and mass count as no value, since so strongly coupled a carrier may well trap itself and hop, which a large polaron's model doesn't describe.", "Holes, at Γ: the conductivity mass is 3.8, and α uses ⟨√m⟩² = 3.9, over 2 bands. Summed over the polar modes, α is 7.61, and with a mean phonon of 38 meV the length √(ħ/2mω) is 5.1 Å. The polaron is bound by 341 meV, and its mass is 130. The bands' mixing, which is left out, would make the polaron heavier. By direction and band, the masses run from about 1.5 to 8.9 or more, so one mass stands for them only roughly. The polaron's binding and mass count as no value, since so strongly coupled a carrier may well trap itself and hop, which a large polaron's model doesn't describe.", "The remaining notes are on the crystal's structure and ground state.", "Learned potentials relaxed some other structures of this formula and put them higher, and DFT didn't calculate them, so one may still be lower."]}, "run_times": {"this_property": ["r²SCAN DFPT Γ-point phonons, permittivity and Born charges with their ground state (12 atoms, 75 k-points, further k-points of its own for the field's response): 16 s on 16 vCPUs (AMD EPYC).", "r²SCAN single point with band energies (12 atoms, 75 k-points, bands at 49 k-points): 11 s on 4 vCPUs (AMD EPYC).", "Together these used 5.0 vCPU-minutes."]}}